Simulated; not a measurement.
{"formula": "CsCeTe2", "space_group": "R-3m", "property": "magnetic ground state among collinear orders", "method": {"name": "r²SCAN+rVV10", "program": "dft", "known_error": "On compounds of Ce, Yb and the actinides in our tests, it told rightly whether a magnet has a net moment or is an antiferromagnet in 29 of 41, and gave moments to 30 of 43 that have no magnetic order. Its competing phases and elements may have used any of our builds. Put on one zero, their energies agreed within 0.13 meV per atom in nine of ten, but about one magnetic run in fifty ended in another state."}, "notes": ["The moments are spins alone, and a site's is that within a sphere whose radius is about 0.4 of its atom's shortest bond.", "The values with spin–orbit coupling rest on a further run, with no atom moved and the spins started along c. All the others leave it out. A small change in Ce's spin doesn't show that the coupling matters little.", "Two compounds that might be among its lowest competing phases, Cs₃Ce₁₁Te₁₈ (structure by analogy, space group C2/m, with 32 atoms in its primitive cell) and CsCe₃Te₅ (structure by analogy, space group Pnma, with 36 atoms in its primitive cell), went uncalculated, so the energy above the hull may be too low.", "r²SCAN leaves the 4f electron of trivalent Ce at the Fermi level, which can make an insulator a metal. A partly filled 4f shell has several states in r²SCAN, and a calculation can end in one that is up to 0.1 eV per atom above the lowest.", "The nearest spins form triangles, whose three spins can't all be opposed. So a non-collinear order, which this search leaves out, may be lower.", "The moment on Ce is the spin alone, without the orbital moment, which opposes the spin and is usually larger."], "caution": "Some of these results are doubtful; see the notes after them.", "structure": {"cell": {"a": 4.689, "c": 26.539}, "sites": [["Cs", "3a", 0, 0, 0], ["Ce", "3b", 0, 0, 0.5], ["Te", "6c", 0, 0, 0.2323]], "relaxed_in": "r²SCAN+rVV10", "starting_structure": "a calculated one from the Alexandria database"}, "values": {"magnetic_order": "antiferromagnetic", "kind_of_order_is_decided_in_this_method": true, "net_moment_μB_per_formula_unit": 0.0, "site_moments_μB": {"Ce": [1.05, -1.05]}, "with_spin_orbit": {"sizes_of_spin_moments_μB": {"Ce": 1.04}}, "without_it_on_the_same_k_points": {"sizes_of_spin_moments_μB": {"Ce": 1.05}}, "list_of_orders": [{"order": "the ground state's order (spins opposed in 2/3 of the Ce–Ce pairs at 4.66 Å and 1/3 at 9.28 Å)", "energy_meV_per_magnetic_atom": -286}, {"order": "spins opposed in 2/3 of the Ce–Ce pairs at 4.66 Å and 2/3 at 9.28 Å", "energy_meV_per_magnetic_atom": -286}, {"order": "spins opposed in none of the Ce–Ce pairs at 4.66 Å and all at 9.28 Å", "energy_meV_per_magnetic_atom": -142}, {"order": "parallel spins", "energy_meV_per_magnetic_atom": 0}]}, "ground_state": {"method": "r²SCAN+rVV10", "program": "dft", "energy_above_hull_meV_per_atom": 0}, "notes_on_the_results": {"notes": ["By their coarse meshes of k-points, the list's energies can be several meV off.", "Spins are opposed in 2/3 of the Ce–Ce pairs at 4.69 Å. The spins form alternating (101) layers, 4.0 Å apart.", "This is the lowest state found from nine collinear starts. The list's distances and energies, per Ce, are from rougher runs with fewer k-points, on the structure relaxed from parallel spins. With the two compared states relaxed and with the full k-points, this state lies 0.9 meV per Ce below parallel spins. The list leaves out the state without moments, which lies at +395. In the list, the states at −142 and 0 are metals.", "The starting structure's symmetry leaves electrons in a partly filled degenerate level, which this order's lower symmetry splits. Parallel spins weren't found with the same distortion, so the small difference between the two may hold more than a coupling of the spins.", "Spin–orbit coupling, which the search of orders leaves out, splits an f shell's levels by itself, so the real crystal may gain nothing by distorting.", "The list's differences are far larger than the final runs', so its states probably have other fillings of the orbitals, and those differences aren't couplings of the spins.", "Beside the open 4f shell of trivalent Ce, the gap in r²SCAN+rVV10 usually opens at the 4f levels, and one of this size was typically a third of HSE06's in our tests."]}}